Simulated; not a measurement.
{"fragment": "CpH", "formula": "C5H6", "abbreviations": {"CpH": "cyclopentadiene, C5H6"}, "face": "TaSi₂(10-12)", "about": "Part of a network of reactions for the thermal atomic layer deposition of TaSi2 on itself. The slab was cut from the crystal at rev-vdW-DF2's lattice (a = 4.800, c = 6.586 Å), and is 7.6 Å thick, with its lowest 52% of atoms held and Si outermost. In rev-vdW-DF2 it had the lowest surface energy of 24 endings of 6 low-index faces that aren't polar, each in its smallest cell, at chemical potentials midway between those of the film's equilibria with its two neighbouring solids. In rev-vdW-DF2's tests of this slab with Cl, CO and an adatom, a finer k-mesh than the energies' moved an energy of adsorption by up to 0.009 eV (0.6%), a wider cell (where the site was the same) by 0.01 eV (0.7%), and more held layers by 0.06 eV (3.8%), where the percentages are of those energies' mean size.", "method": "Plane-wave PAW DFT. rev-vdW-DF2 made the structures and vibrations, from starts that learned potentials proposed, and r²SCAN+rVV10, optB88-vdW and RPBE are single points on those structures. optB88-vdW is close kin to rev-vdW-DF2, so their agreement shows little, and RPBE has no dispersion, so it binds large fragments too weakly. A star marks what is adsorbed. Each fragment is alone in its cell on a clean face, where a film that grows is crowded and rough. Energies are electronic, with no zero-point energy unless they say so. The slab is Ta27Si60, with its lowest 45 atoms held, in a cell of 1.53 nm² by 25 Å, with a dipole correction. Its k-mesh is 2×2 shifted for structures and 3×3 shifted for energies, which are extrapolated from a Gaussian smearing of 0.2 eV. Each energy had a search for lower electronic states. rev-vdW-DF2's also tested for a magnet, and the other methods have spin only where it found one. Free molecules and solids were relaxed in rev-vdW-DF2 too, in cells and meshes of their own, and each method has one cutoff for them and the slab. Atoms count as bonded within 1.22 times the sum of their covalent radii plus 0.1 Å, and hollows of different stacking aren't told apart. Wavenumbers are with the slab held still, so by the reduced mass the stretch of a bond to one of its atoms is too low, by up to about half where that atom is much the lighter.", "search": "The learned potential PET-MAD relaxed 112 starts, which were made by docking it at random sites. It then tried 96 changes to the lowest. Another learned potential relaxed 144 more starts. DFT relaxed 4 of the proposed structures.", "known_errors": ["Against 9 binding energies of H, O and small molecules on Ru, Rh and Ir, derived from measurements, the mean absolute error was 0.33 eV (29% of the mean size) in rev-vdW-DF2, 0.49 (43%) in r²SCAN+rVV10, 0.33 (29%) in optB88-vdW and 0.29 (25%) in RPBE. In rev-vdW-DF2, all of them were too strong. RPBE's error is mostly that of NH₃ and two alkanes, which it binds too weakly or not at all. In rev-vdW-DF2, 7 differences between them of over 0.2 eV (0.61 on average) were 25% off, and 100% had the right sign. So rev-vdW-DF2 missed our pass mark (0.2 eV and 25%, with differences under 50% off and 85% right in sign). Trends between faces are barely tested. No measured case had a halogen, a precursor or a large ligand, or was on Mo or a compound.", "A random 75 early fragments were searched again, about three times as hard and from another seed. In rev-vdW-DF2 that found a state over 0.1 eV lower (3% of a mean formation energy) in 6 of them, by at most 0.8 eV. The larger ones among them had had about 50 to 65 starts on PET-MAD, where later ones have 112."], "first_starts_that_became_something_else_on_PET-MAD": {"cyclo[CCH2CH2CHCH]*": 1}, "adsorption_energy_eV": {"reaction": "CpH(g) → CpH*", "rev-vdW-DF2": -1.3, "r²SCAN+rVV10": -1.52, "optB88-vdW": -1.24, "RPBE": -0.15, "range": "1.37 eV, 130% of their mean size (0.28 eV without RPBE)", "signs": "agree"}, "formation_energy_eV": {"reaction": "5 CH4(g) → CpH* + 7 H2(g)", "rev-vdW-DF2": 4.7, "r²SCAN+rVV10": 5.25, "optB88-vdW": 4.74, "RPBE": 6.35, "range": "1.65 eV, 31% of their mean size (0.55 eV without RPBE)", "signs": "agree"}, "desorption": {"about": "Whole, by detailed balance with an ideal gas, assuming that every collision sticks with no barrier, on 15 sites a nm². It may react sooner. The adsorbate's atoms vibrate harmonically on a rigid slab, with imaginary modes and those under 50 cm⁻¹ raised to that, which understates the entropy of what is loosely bound.", "°C": [200, 300, 400], "rev-vdW-DF2_zero_point_change_on_adsorbing_eV": 0.05, "free_energy_of_adsorption_at_10_Pa_eV": {"rev-vdW-DF2": [0.12, 0.41, 0.69], "r²SCAN+rVV10": [-0.1, 0.19, 0.47], "optB88-vdW": [0.18, 0.47, 0.75]}, "log10_rate_constant_per_s": {"rev-vdW-DF2": [5.3, 7.5, 9.1], "r²SCAN+rVV10": [2.9, 5.6, 7.4], "optB88-vdW": [5.9, 8.1, 9.5], "range": [3.0, 2.5, 2.1]}, "unbound_at_this_structure_or_too_weakly_bound_for_a_rate_in": ["RPBE"]}, "in_rev-vdW-DF2": {"bonded": "C to 1 Ta (×2); C to 1 Si (×2)", "bonds_to_the_slab_Å": {"C1–Ta(s)": [2.54], "C3–Ta(s)": [2.58], "C5–Si(s)": [1.92], "C10–Si(s)": [1.96]}, "own_bonds_Å": {"C1–C3": 1.39, "C3–C5": 1.52, "C5–C7": 1.56, "C1–C10": 1.5, "C7–C10": 1.56}, "bader_charge_e": -1.29, "bader_charges_e": {"C1": -0.17, "C3": -0.18, "C5": -0.6, "C7": 0.03, "C10": -0.56}, "work_function_eV": {"clean": 4.94, "with_it": 4.4}, "d_band_centre_of_the_bonded_atoms_when_clean_eV": 0.62, "largest_move_of_a_slab_atom_Å": 0.34, "wavenumbers_cm-1": "128 142 187 231 246 385 489 587 670 701 734 831 856 878 895 940 994 1031 1053 1074 1147 1168 1209 1242 1301 1426 1445 2931 2950 2965 2976 3080 3108", "poses_and_their_eV_above_it_on_the_structures_mesh": [["C to 1 Ta (×2); C to 1 Si (×2)", 0.0], ["C to 1 Si (×2)", 0.28], ["C to 1 Ta; C to 1 Si (×2)", 0.32]], "structure_Å": "C1 0.00 0.00 1.69; H2 -0.39 1.01 1.80; C3 1.35 -0.32 1.67; H4 2.16 0.40 1.79; C5 1.56 -1.81 1.79; H6 2.35 -2.09 2.51; C7 0.15 -2.34 2.19; H8 0.13 -2.48 3.29; H9 -0.10 -3.31 1.74; C10 -0.87 -1.22 1.83; H11 -1.65 -1.10 2.60; Ta(s) 0.62 -0.01 -0.78; Si(s) 2.03 -2.19 -0.03; Si(s) -1.73 -1.40 0.08"}, "run_times": ["a search for a fragment's poses with the learned potential PET-MAD (98 atoms): 521 s on 16 vCPUs (AMD EPYC).", "relaxations with a learned potential, and not DFT (98 atoms): 27 s on one shared H100.", "rev-vdW-DF2 relaxation of a slab, 5 runs (87 to 98 atoms): 36 to 352 s each on 16 vCPUs (AMD EPYC, Intel Xeon).", "rev-vdW-DF2 single point on a slab, with a search for lower electronic states, 3 runs (87 to 98 atoms): 24 to 329 s each on 16 vCPUs (AMD EPYC).", "r²SCAN+rVV10 single point on a slab, with a search for lower electronic states, 2 runs (87 to 98 atoms): 135 to 224 s each on 16 vCPUs (AMD EPYC).", "optB88-vdW single point on a slab, with a search for lower electronic states, 2 runs (87 to 98 atoms): 43 to 105 s each on 16 vCPUs (AMD EPYC).", "RPBE single point on a slab, with a search for lower electronic states, 2 runs (87 to 98 atoms): 48 to 57 s each on 16 vCPUs (AMD EPYC).", "rev-vdW-DF2 force constants of an adsorbate by finite differences in the DFT code, 2 runs (98 atoms): 775 to 2,032 s each on 16 vCPUs (AMD EPYC, Intel Xeon)."]}